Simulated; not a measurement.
{"step": "HI* → H* + I*", "covered_by": "C2H5*, 6 in the cell, or 5.9 a nm²", "face": "Ru(0001)", "about": "Part of a network of reactions for the thermal atomic layer deposition of Ru on itself. The slab was cut from the crystal at rev-vdW-DF2's lattice (a = 2.711, c = 4.276 Å), and is 6.4 Å thick, with its lowest 50% of atoms held. In rev-vdW-DF2's tests of this slab with Cl, CO and an adatom, a finer k-mesh than the energies' moved an energy of adsorption by up to 0.01 eV (0.5%), a wider cell (where the site was the same) by 0.01 eV (0.6%), and more held layers by 0.07 eV (3.3%), where the percentages are of those energies' mean size.", "method": "Plane-wave PAW DFT in our DFT code. rev-vdW-DF2 made the structures and vibrations, from starts that learned potentials proposed, and r²SCAN+rVV10, optB88-vdW and RPBE are single points on those structures. optB88-vdW is close kin to rev-vdW-DF2, so their agreement shows little. RPBE has no dispersion, so it binds large fragments too weakly, to the slab and to each other. A star marks what is adsorbed. Energies are electronic, with no zero-point energy unless they say so. PET-MAD ran with D3 dispersion. The slab is Ru64, with its lowest 32 atoms held, in a cell of 1.02 nm² by 25 Å, with a dipole correction. Its k-mesh is 2×2 shifted for structures and 3×3 shifted for energies, which are extrapolated from a Gaussian smearing of 0.2 eV. Each energy had a search for lower electronic states. rev-vdW-DF2's also tested for a magnet, and the other methods have spin only where it found one. In a bond or a structure the slab's atoms are marked (s) and the layer's (l), and z is from the slab's highest atom under the layer alone. Atoms count as bonded within 1.22 times the sum of their covalent radii plus 0.1 Å, and hollows of different stacking aren't told apart. Wavenumbers are with the slab held still, so by the reduced mass the stretch of a bond to one of its atoms is too low, by up to about half where that atom is much the lighter. The layer is held still too, so the stretch of a heavy atom's bond to one of its light atoms can be several times too low. The layer's copies are spectators, and whatever the equation names is added to them. Every structure has that same count, which stay whole on the slab but are arranged anew, and its energy is taken against the layer alone, as its own search arranged it, which needn't be the lowest way. What is added can squeeze the spectators into the rest of a small cell, which can cost more than on a wide face at this coverage. Only a metal atom that is added, bare or in a complex, may bond to spectators, and not if one of its ligands is their like. Any other bond to one counts as another species, and so as another step. Whether such a layer would form, or last at a process's temperature, isn't tested here. Each reactant and product is at its lowest found, in a cell of its own with the whole layer.", "the_layer_alone_in_rev-vdW-DF2": {"copies_by_their_bonds": {"C to 3 Ru; H to 1 Ru": 2, "C to 1 Ru": 2, "C to 3 Ru; H to 1 Ru (×2)": 1, "C to 2 Ru; H to 1 Ru": 1}}, "search": "The learned potential PET-MAD began 18 scans and 40 guesses with the bonds half made, tried tops in 112 further arrangements of the spectators, and refined the lowest. DFT tried 3 of its lowest paths, and a lower one may exist. Moves between sites, of the spectators too, are taken to be faster than the step.", "known_errors": ["Against 15 barriers of small molecules on Ru, Rh, Ir and NiAl, derived from measurements (three are those of functionals that match molecular beams, one of them RPBE), the mean absolute error was 0.41 eV (46% of the mean size) in rev-vdW-DF2, 0.50 (55%) in r²SCAN+rVV10, 0.35 (39%) in optB88-vdW and 0.16 (18%) in RPBE. On average rev-vdW-DF2 put the 7 from the gas 0.56 eV (77%) too low, the 5 splittings on the surface 0.29 eV (31%) too low and the 3 recombinations 0.28 eV (22%) too high. In rev-vdW-DF2, 29 differences between them of over 0.2 eV (0.87 on average) were 58% off, and 86% had the right sign. So rev-vdW-DF2 missed our pass mark (0.2 eV and 25%, with differences under 50% off and 85% right in sign). RPBE met it. Trends between faces are barely tested. No measured case had a halogen, a precursor or a large ligand, or was on Mo or a silicide.", "That check is of clean faces. Among spectators only two values were checked, water's binding among O on Ru and CO's barrier to burning among O on Rh (with 0.44 of a layer, against the measured 0.5), and the mean absolute error was 0.18 eV (20% of the mean size) in rev-vdW-DF2, 0.33 (37%) in r²SCAN+rVV10, 0.18 (21%) in optB88-vdW and 0.27 (30%) in RPBE. These are too few for a pass.", "A lower arrangement may exist. A fragment that is no step's reactant has seldom had such a start.", "Of 161 random states and tops on covered faces, a search twice as long from another seed found one lower by over 0.1 eV for 29 (18%), by 1.12 eV at most, and only a higher one for 25. It found one for 1 of the 2 that had none.", "In 14 random cases with no spin in the narrower cells, VASP's r²SCAN+rVV10 gave the saddles' heights over their two ends within 0.008 eV of this program's on average (1.0% of their mean size), and 0.04 eV at worst."], "outcome": "The top is a saddle that was converged on DFT's forces, with a negative curvature along its mode. DFT relaxations from its two sides gave the structures before and after it. Those could stop at 0.05 eV/Å, so either may be a shelf and no true minimum.", "top_above_the_reactants_eV": {"covered": {"rev-vdW-DF2": 0.05, "r²SCAN+rVV10": 0.03, "optB88-vdW": 0.09}}, "top_above_the_free_molecule_eV": {"covered": {"rev-vdW-DF2": -0.21, "r²SCAN+rVV10": -0.26, "optB88-vdW": -0.22, "RPBE": 0.64, "range": "0.90 eV, 271% of their mean size (0.05 eV without RPBE)", "signs": "differ, but only by RPBE's"}}, "top_above_the_products_eV": {"covered": {"rev-vdW-DF2": 2.16, "r²SCAN+rVV10": 2.36, "optB88-vdW": 2.08, "RPBE": 2.07, "range": "0.29 eV, 13% of their mean size (0.28 eV without RPBE)"}}, "reaction_energy_eV": {"covered": {"rev-vdW-DF2": -2.12, "r²SCAN+rVV10": -2.33, "optB88-vdW": -1.99, "RPBE": -1.52, "range": "0.81 eV, 41% of their mean size (0.34 eV without RPBE)", "signs": "agree"}, "clean": {"rev-vdW-DF2": -2.42, "r²SCAN+rVV10": -2.64, "optB88-vdW": -2.32, "RPBE": -2.24}}, "rates": {"about": "By transition-state theory, at kT/h over the highest in free energy of the top and the two sides, with no tunnelling, diffusion or count of equivalent paths. Where two fragments meet, a constant is per site, and is to be multiplied by both coverages. The adsorbate's atoms vibrate harmonically on a rigid slab, with imaginary modes and those under 50 cm⁻¹ raised to that, which understates the entropy of what is loosely bound. They leave out the layer's own vibrations and the entropy of its arrangements.", "°C": [200, 300, 400], "forward": {"rev-vdW-DF2_zero_point_change_to_the_top_eV": -0.05, "rev-vdW-DF2_prefactor_over_the_top_at_300_°C_per_s": "6.2e+11", "log10_rate_constant_per_s": {"rev-vdW-DF2": [11.9, 11.9, 11.8], "r²SCAN+rVV10": [12.0, 12.0, 12.0], "optB88-vdW": [11.4, 11.5, 11.5], "RPBE": [6.5, 7.4, 8.0], "range": [5.5, 4.6, 4.0], "range_without_RPBE": [0.6, 0.5, 0.5]}}, "backward": {"rev-vdW-DF2_zero_point_change_to_the_top_eV": -0.07, "rev-vdW-DF2_prefactor_over_the_top_at_300_°C_per_s": "9.1e+12", "log10_rate_constant_per_s": {"rev-vdW-DF2": [-9.3, -5.4, -2.6], "r²SCAN+rVV10": [-11.4, -7.1, -4.1], "optB88-vdW": [-8.4, -4.6, -2.0], "RPBE": [-8.4, -4.6, -1.9], "range": [3.0, 2.5, 2.2], "range_without_RPBE": [3.0, 2.5, 2.1]}}, "from_the_gas": {"about": "Of an ideal gas that is trapped at every collision, and then either leaves or takes this step, on 15 sites a nm². It assumes a free way to where the path begins, which may be a ready hole in the layer, so the real chance may be orders of magnitude lower.", "collisions_per_site_and_s_at_10_Pa": [7100.0, 6500.0, 6000.0], "log10_chance_per_collision_if_the_way_in_is_free": {"rev-vdW-DF2": [-0.7, -1.0, -1.1], "r²SCAN+rVV10": [-0.3, -0.6, -0.8], "optB88-vdW": [-0.5, -0.8, -1.0], "RPBE": [-9.6, -8.4, -7.5], "range": [9.3, 7.8, 6.7], "range_without_RPBE": [0.4, 0.4, 0.3]}}}, "in_rev-vdW-DF2": {"apart": {"HI*": "it lies clear of the slab", "H*": "H to 3 Ru", "I*": "I to 3 Ru"}, "along_the_path": {"before": {"eV_against_the_top_on_the_structures_mesh": -0.08, "parting_I1–H2_Å": 1.64, "bonded": "it lies clear of the slab"}, "top": {"eV_against_the_top_on_the_structures_mesh": 0.0, "parting_I1–H2_Å": 1.81, "bonded": "no bond to the slab"}, "after": {"eV_against_the_top_on_the_structures_mesh": -0.62, "parting_I1–H2_Å": 3.58, "bonded": "H to 3 Ru"}}, "at_the_top": {"bonds_to_the_slab_Å": "none, and the nearest contact is 2.40 Å", "own_bonds_Å": {"I1–H2": 1.81}, "bader_charge_e": -0.2, "bader_charges_e": {"I1": -0.17, "H2": -0.04}, "work_function_eV": {"the_layer_alone": 3.65, "with_it": 4.16}, "wavenumbers_cm-1": "54i 38 70 422 661 700", "to_the_nearest_spectators_Å": ["I1–H(l) 2.78", "I1–H(l) 2.85", "I1–H(l) 2.93"]}}, "notes": ["HI* is bound differently on the clean face (I to 1 Ru), so the two faces' values are of unlike states.", "The clean face's top is no saddle."], "doubts": ["Some of these results are doubtful; see the notes after them."], "notes_on_the_results": {"doubts": ["In rev-vdW-DF2 2 of 3 starts of HI* on the clean face didn't stay as they were. The lowest of those became H* + I*, 2.30 eV below the given state, which may be short-lived.", "Past the top one product has yet to bond to the surface. DFT didn't follow the rest of the way, so the barrier may be too low."]}, "run_times": ["a search for a fragment's layers with the learned potential PET-MAD (141 atoms): 2,943 s on 16 vCPUs (AMD EPYC).", "anneals by molecular dynamics, and relaxations with a learned potential, and not DFT (106 atoms): 96 s on one shared H100.", "relaxations with a learned potential, and not DFT (106 atoms): 2 s on one shared H100.", "rev-vdW-DF2 relaxation of a slab in our DFT code, 4 runs (106 atoms): 75 to 113 s each on 16 vCPUs (AMD EPYC).", "rev-vdW-DF2 single point on a slab in our DFT code, with a search for lower electronic states, 3 runs (106 to 108 atoms): 28 to 577 s each on 16 vCPUs (AMD EPYC, Intel Xeon).", "a search for a fragment's poses with the learned potential PET-MAD (66 atoms): 152 s on 16 vCPUs (AMD EPYC).", "a search for a step's saddles with the learned potential PET-MAD, 2 runs (66 to 108 atoms): 590 to 2,674 s each on 16 vCPUs (AMD EPYC, Intel Xeon).", "a search for a fragment's poses among spectators with the learned potential PET-MAD (108 atoms): 662 s on 16 vCPUs (Intel Xeon).", "rev-vdW-DF2 search for a saddle and its ends in our DFT code, with the learned potential PET-MAD choosing the steps (108 atoms): 4,217 s on 16 vCPUs (Intel Xeon).", "r²SCAN+rVV10 single point on a slab in our DFT code, with a search for lower electronic states, 2 runs (106 to 108 atoms): 183 to 419 s each on 16 vCPUs (AMD EPYC, Intel Xeon).", "optB88-vdW single point on a slab in our DFT code, with a search for lower electronic states, 2 runs (106 to 108 atoms): 52 to 223 s each on 16 vCPUs (AMD EPYC, Intel Xeon).", "RPBE single point on a slab in our DFT code, with a search for lower electronic states, 2 runs (106 to 108 atoms): 40 to 146 s each on 16 vCPUs (AMD EPYC, Intel Xeon).", "rev-vdW-DF2 force constants of an adsorbate by finite differences in our DFT code (108 atoms): 492 s on 16 vCPUs (Intel Xeon)."]}